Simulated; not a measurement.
{"formula": "Fe3Al2Si3O12", "space_group": "Ia-3d", "property": "the elastic constants, and the bulk, shear and Young's moduli", "method": {"name": "small strains, starting from the crystal as relaxed in optB88-vdW", "program": "VASP 6.6.1", "run_in": "optB88-vdW", "as_run": ["VASP strained the relaxed crystal, in optB88-vdW."], "in_general": "The cell is strained slightly along each independent direction, its atoms are relaxed, and the elastic constants are read from the stresses, in the ground state's own method and magnetic order. The moduli are Hill's means for a dense polycrystal at 0 K. They say how a perfect crystal gives at first, and nothing of when it yields or breaks. Our DFT code, VASP or ABINIT gives the forces and stresses, and our own scripts fit the constants to them. Outside our DFT code they also relax the atoms, and they correct VASP's stress for its cutoff.", "caveats": ["The ground state's runs didn't search the filling of the open d or f shell, so a state of lower energy, perhaps with a gap, may have been missed."]}, "notes": ["VASP strained the relaxed crystal, in optB88-vdW."], "structure": {"cell": {"a": 11.596}, "sites": [["Fe", "24c", 0.125, 0, 0.25], ["Al", "16a", 0, 0, 0], ["Si", "24d", 0.375, 0, 0.25], ["O", "96h", 0.0337, 0.0491, 0.6527]], "relaxed_in": "optB88-vdW", "starting_structure": "a measured one from the Crystallography Open Database"}, "values": {"bulk_modulus_in_GPa": null, "shear_modulus_in_GPa": null, "Young's_modulus_in_GPa": null}, "notes_on_the_results": {"notes": ["Stiffness: no result. A strained cell's calculation didn't finish."]}, "run_times": {"this_calculation": ["The learned potential PET-OMat, finite-difference Hessian to precondition DFT's relaxation (80 atoms): 41 s on 4 vCPUs (AMD EPYC).", "VASP, optB88-vdW relaxation in a fixed cell for the elastic constants, unfinished (80 atoms, 5×5×5 k-mesh, spin-polarised): 5.0 h on 32 vCPUs (AMD EPYC).", "Together these used 160 vCPU-hours."]}}